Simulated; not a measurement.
{"formula": "K2CuP2O7", "space_group": "Pnma", "property": "magnetic ground state among collinear orders", "method": {"name": "r²SCAN", "program": "dft", "known_error": "On insulators without a U in our tests, it told rightly whether a magnet has a net moment or is an antiferromagnet in 124 of 135, missed measured ordered moments by 0.4 μB on average, and gave an order to 9 of 22 that really have none. Its competing phases and elements may have used any of our builds. Put on one zero, their energies agreed within 0.13 meV per atom in nine of ten, but about one magnetic run in fifty ended in another state."}, "notes": ["The moments are spins alone, and a site's is that within a sphere whose radius is about 0.4 of its atom's shortest bond.", "A label such as O4 counts that element's sites, in the structure's order."], "caution": "Some of these results are doubtful; see the notes after them.", "structure": {"cell": {"a": 14.209, "b": 5.262, "c": 9.557}, "sites": [["K", "4c", 0.0919, 0.25, 0.1282], ["K", "4c", 0.2908, 0.25, 0.8621], ["Cu", "4c", 0.3353, 0.25, 0.2331], ["P", "4c", 0.0503, 0.25, 0.7702], ["P", "4c", 0.1858, 0.25, 0.5548], ["O", "4c", 0.0765, 0.25, 0.6042], ["O", "4c", 0.1875, 0.25, 0.398], ["O", "4c", 0.4458, 0.25, 0.7179], ["O", "8d", 0.0966, 0.0117, 0.8337], ["O", "8d", 0.2288, 0.0082, 0.619]], "relaxed_in": "r²SCAN", "starting_structure": "a calculated one from the Materials Project"}, "values": {"magnetic_order": "antiferromagnetic", "kind_of_order_is_decided_in_this_method": true, "net_moment_μB_per_formula_unit": 0.0, "site_moments_μB": {"Cu": [0.7, -0.7], "O4": [0.05, -0.05], "O5": [0.05, -0.05]}, "list_of_orders": [{"order": "the ground state's order (spins opposed in all of the Cu–Cu pairs at 5.26 Å, half at 5.97 Å and half at 7.11 Å)", "energy_meV_per_magnetic_atom": -20}, {"order": "spins opposed in all of the Cu–Cu pairs at 5.26 Å, half at 5.97 Å and all at 7.11 Å", "energy_meV_per_magnetic_atom": -20}, {"order": "spins opposed in all of the Cu–Cu pairs at 5.26 Å, half at 5.97 Å and none at 7.11 Å", "energy_meV_per_magnetic_atom": -20}, {"order": "spins opposed in none of the Cu–Cu pairs at 5.26 Å, all at 5.97 Å and none at 7.11 Å", "energy_meV_per_magnetic_atom": 0.0}, {"order": "parallel spins", "energy_meV_per_magnetic_atom": 0}]}, "measured": ["Measurements find no magnetic order, down to 2 K, by susceptibility, heat capacity and NMR, on a polycrystal (Nath et al., arXiv:0804.1262, 2008)."], "ground_state": {"method": "r²SCAN", "program": "dft", "energy_above_hull_meV_per_atom": 0}, "notes_on_the_results": {"notes": ["By their coarse meshes of k-points, the list's energies can be several meV off.", "Spins are opposed in all of the Cu–Cu pairs at 5.26 Å and in half at 5.97 Å.", "This is the lowest state found from 11 collinear starts. The list's distances and energies, per Cu, are from rougher runs with fewer k-points, on the structure relaxed from parallel spins. With the full k-points, and relaxed only where that promised a gain, this state lies 20 meV per Cu below parallel spins. Relaxing this order promised next to no gain, so its structure is the one to which the parallel start relaxed. The list leaves out further states, from 0.0 up.", "Without a U, the gap in r²SCAN of a compound with moments on an open d shell can be several times too narrow."]}}